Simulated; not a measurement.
{"property": "core-level binding energies and their shifts (XPS)", "surface": "hydroxylated monoclinic HfO₂(-111), with 2.3 terminal OH and 2.3 bridging OH per nm²", "species": "What this step leaves on the surface.", "step": "Neutral ligand's displacement, on hydroxylated monoclinic HfO₂(-111), with 2.3 terminal OH and 2.3 bridging OH per nm²: a surface O displaces CO from Ru(dmbd)(CO)₃", "equation": "Ru(dmbd)(CO)₃ → Ru(dmbd)(CO)₂* + CO", "notation": "A star marks what is bound to the surface. dmbd is 2,3-dimethylbutadiene and CO is carbonyl.", "molecules": ["Ru(dmbd)(CO)₃, tricarbonyl(2,3-dimethylbutadiene)ruthenium", "CO, carbon monoxide"], "structure_from": "r²SCAN+rVV10 in our DFT code relaxed it, after a search with a learned potential. In that functional the step's energy is +0.14 eV, where a negative one is downhill. That doesn't show that the step occurs, and the product may have lower forms.", "series": ["Core levels after a step on several surfaces: a surface X displaces CO from Ru(dmbd)(CO)₃, changing the surface", "Core levels after a step on hydroxylated monoclinic HfO₂(-111), with 2.3 terminal OH and 2.3 bridging OH per nm²: a surface O displaces CO from a precursor of Ru, changing the rest of the precursor"], "slab": "The slab was cut from the bulk crystal, with 3 trilayers, of which the lowest is held. Water was split on it, at places that were sought with the learned potential PET-MAD and ranked in r²SCAN+rVV10. Its back has the same ending, which is held too. Here its cell has 80 O, 36 Hf, 22 H, Ru and 8 C in all, on 1.31 nm², which makes 0.76 of the added species per nm². A terminal OH can lean over to bridge two Hf at almost no change of energy, so an adsorbate can move it. On the like face of ZrO₂ every OH is bridging.", "definition": "A binding energy is the energy that takes one electron out of that atom's core shell, with the other electrons relaxed and the nuclei held, as in the main line of an X-ray photoelectron spectrum (XPS). It counts from the clean face's vacuum level, with the substrate's own lines held where they are on the clean face, as spectra are aligned in practice. A measured spectrum counts from the sample's Fermi level, and so lies several eV lower, so it's the distances between the lines here, the substrate's included, that compare with one. A shift is this line less the other, so that a positive one is a higher binding energy. Its initial-state part is the change in the depth of the shell's Kohn–Sham level without a hole, and its final-state part is the rest, which is negative where the hole is better screened. Satellites, multiplets and vibrations are left out.", "method": "Plane-wave PAW DFT in VASP 6.6.1, in r²SCAN, HSE06 and PBEsol, all on that one structure, with a cutoff of 450 eV, real-space projectors, Gaussian smearing of 0.05 eV, the Γ point, and the Coulomb kernel cut off across the vacuum. The PAW files are O, Hf_sv_GW, H, Ru and C. Each energy is the difference of two self-consistent total energies, with and without the hole (ΔSCF). The hole is spherical and has no spin, and the rest of the core is frozen. The runs have no spin. The electron leaves the slab. Our own classical correction turns the thin slab, with a hole in every cell, into a thick solid with one hole. It treats the hole as a charge in a layered dielectric (after Komsa and Pasquarello, Phys. Rev. Lett. 110, 095505, 2013), whose permittivity is the slab's own answer to a field in r²SCAN. With a hole the bands' fillings are held, with few or no empty bands, so VASP's warnings of too few bands and of their order are expected. The energy is minimised until a step gains under 3 meV, or for at most 16 steps (twice, if those still gain over 30), in PBEsol from the ground state's orbitals, and then in each other functional from the last one's. That aims at the state which grows out of the ground state, though where the hole pulls an empty level down, electrons can drift into it. Charges are Bader's, from critic2, and count the hole's own. They're only a rough guide to a shift, since a hole makes its atom's basin swell, and the border between two atoms of one element moves easily. So a species' gain of Bader electrons overstates what the hole draws from the slab, most of all where its atom is bonded to the surface. A bond here is a distance within about 0.4 Å of the sum of two covalent radii.", "scale": "The calculation gives only differences, so each functional is made to match one measured line of each element, which no shift depends on: Ru 3d5/2 at 280 eV from the Fermi level in ruthenium (as given by the X-Ray Data Booklet), with HSE06 made to match r²SCAN on RuCp2 gas instead; O 1s at 539.9 eV in H2O gas (as given by Ozaki et al., 2016); C 1s at 290.84 eV in CH4 gas (as given by Wang and Chong, 2025); Hf 4f7/2 at 14.2 eV from the Fermi level in hafnium (as given by the X-Ray Data Booklet), with HSE06 made to match r²SCAN on HfCl4 gas instead. ", "known_errors": "Our lab check was on OH, water and small molecules on oxides, half of them on TiO₂. r²SCAN missed 14 measured shifts between two lines of one element in one sample by 0.30 eV on average, or 11% of their mean size (HSE06 by 0.31 eV and PBEsol by 0.29 eV), and by 1.1 at most, and had the right sign in 14 of the 14 of 0.2 eV or more. It missed 4 distances between lines of unlike elements by 0.34 eV on average, or 0.16% (HSE06 by 0.26 eV and PBEsol by 0.53 eV), and by 0.5 at most. That met our own marks. It had no case like this one, with such a species on this sort of substrate, so these values' errors may be larger. A transition metal's own line in a compound is less sure: r²SCAN missed 6 measured shifts of Ti, Cr, Fe and Co between gases by 0.45 eV on average, or 18% (HSE06 by 0.30 eV). The scale of Ru and Hf is set in a metallic crystal, and carries over to other materials less well. On such scales r²SCAN's binding energies of gases were off from measurements by -0.1 to +0.1 eV for Sn, -1.2 to -0.3 eV for Ti, -1.1 to -0.3 eV for Cr, +0.3 to +0.4 eV for Fe and +0.2 to +0.9 eV for Co (at most 0.3%), and no other element was tested. A distance between such a line and another element's has that error too, and shifts between like compounds should be surer. On the molecules by which we chose the PAW files, r²SCAN's shifts differed on average from those of all-electron PySCF, whose whole core relaxes, by 0.34 eV for Ru (5%; 3 molecules; 0.07 eV in the final-state part alone), 0.03 eV for O (2%; 8 molecules; 0.05 eV in the final-state part alone), 0.05 eV for C (1%; 10 molecules; 0.03 eV in the final-state part alone) and 0.04 eV for Hf (2%; 3 molecules; 0.25 eV in the final-state part alone). In tests on a few insulators and semiconductors, a line moved by 0.03 eV on average and 0.16 at most with the holes twice as far apart, at the same coverage (21 holes, in PBEsol); by 0.03 eV on average and 0.10 at most with a thicker slab (9 holes, in PBEsol); by 0.01 eV on average and 0.08 at most with a finer k-mesh (15 holes, in PBEsol); by 0.03 eV on average and 0.13 at most with a cutoff of 600 eV and exact projectors (9 holes, in r²SCAN). Between our thin slabs of one compound, the distance of the substrate's own lines from each other varies by up to about 0.4 eV (0.7 in SrTiO₃). No shift of a surface species from a free molecule was checked against measurements, and such a one also has the error of the face's vacuum level. The lines are for this coverage, and include the field of the species in the other cells. In three PBEsol tests outside metals, a quarter of the coverage moved a line by 0.14 to 0.37 eV, or 14 to 27% of the species' change to the vacuum level. A line also depends on its structure: bonds 0.02 Å shorter moved one molecule's Hf 4f by 0.22 eV.", "substrate": {"about": "Its own lines are of a hole on one atom near the clean slab's middle, which is only 5 Å under its outermost atoms, moved by their initial-state shifts to the mean of that element's atoms there.", "binding_energy_eV": {"Hf 4f7/2": {"r²SCAN": 21.33, "HSE06": 21.31, "PBEsol": 20.97}, "O 1s": {"r²SCAN": 535.2, "HSE06": 535.2, "PBEsol": 535.35}}, "standard_deviation_of_those_atoms'_levels_in_r²SCAN_eV": {"Hf": 0.05, "O": 0.21}, "electronic_permittivity_in_the_slab's_middle_in_r²SCAN": 4.5, "change_of_the_vacuum_level_from_the_clean_face's_in_r²SCAN_eV": -0.22}, "lines": [{"line": "Ru 3d5/2", "atom": "Ru1", "which_is": "Ru in C8H10O2Ru, bonded to 6 C, and to O of the surface", "atoms_like_it_with_itself": 1, "bond_lengths_ang": {"C": [1.83, 1.88, 2.12, 2.22, 2.23, 2.25], "surface O": [2.23]}, "height_over_the_clean_face's_outermost_heavy_atom_ang": 1.9, "binding_energy_eV": {"r²SCAN": 286.32, "HSE06": 286.23, "PBEsol": 286.09}, "shifts": [{"from": "free Ru(dmbd)(CO)3's Ru bonded to 7 C", "eV": {"r²SCAN": -1.09, "HSE06": -1.02, "PBEsol": -1.13}, "initial-state_part_in_r²SCAN_eV": -0.24, "final-state_part_in_r²SCAN_eV": -0.85}], "in_r²SCAN": {"bader_charge_without_and_with_the_hole_e": [0.83, 0.47], "species'_gain_of_bader_electrons_with_the_hole": 0.17, "correction_for_the_hole's_images_already_included_eV": 2.93}}, {"line": "O 1s", "atom": "O2", "which_is": "O in C8H10O2Ru, bonded to C, and to Hf of the surface", "atoms_like_it_with_itself": 1, "bond_lengths_ang": {"C": [1.18], "surface Hf": [2.4]}, "height_over_the_clean_face's_outermost_heavy_atom_ang": 0.7, "binding_energy_eV": {"r²SCAN": 537.97, "HSE06": 538.01, "PBEsol": 537.95}, "shifts": [{"from": "the substrate's own line", "eV": {"r²SCAN": 2.76, "HSE06": 2.82, "PBEsol": 2.6}, "initial-state_part_in_r²SCAN_eV": 2.25, "final-state_part_in_r²SCAN_eV": 0.51}, {"from": "free Ru(dmbd)(CO)3's O bonded to C", "eV": {"r²SCAN": -1.2, "HSE06": -1.22, "PBEsol": -1.23}, "initial-state_part_in_r²SCAN_eV": 0.02, "final-state_part_in_r²SCAN_eV": -1.22}], "in_r²SCAN": {"bader_charge_without_and_with_the_hole_e": [-1.24, -0.75], "species'_gain_of_bader_electrons_with_the_hole": 0.15, "correction_for_the_hole's_images_already_included_eV": 2.83}}, {"line": "C 1s", "atom": "C3", "which_is": "C in C8H10O2Ru, bonded to O and Ru", "atoms_like_it_with_itself": 2, "bond_lengths_ang": {"O": [1.15], "Ru": [1.88]}, "height_over_the_clean_face's_outermost_heavy_atom_ang": 2.7, "binding_energy_eV": {"r²SCAN": 291.88, "HSE06": 292.38, "PBEsol": 291.81}, "shifts": [{"from": "free Ru(dmbd)(CO)3's C bonded to O and Ru", "eV": {"r²SCAN": -1.13, "HSE06": -1.06, "PBEsol": -1.19}, "initial-state_part_in_r²SCAN_eV": -0.17, "final-state_part_in_r²SCAN_eV": -0.96}], "in_r²SCAN": {"bader_charge_without_and_with_the_hole_e": [0.94, 0.38], "species'_gain_of_bader_electrons_with_the_hole": 0.14, "range_of_the_like_atoms'_initial-state_shifts_from_this_one_eV": [0.0, 0.2], "correction_for_the_hole's_images_already_included_eV": 2.94}}, {"line": "O 1s", "atom": "O4", "which_is": "O in C8H10O2Ru, bonded to C", "atoms_like_it_with_itself": 1, "bond_lengths_ang": {"C": [1.15]}, "height_over_the_clean_face's_outermost_heavy_atom_ang": 3.2, "binding_energy_eV": {"r²SCAN": 538.16, "HSE06": 538.28, "PBEsol": 538.11}, "shifts": [{"from": "the substrate's own line", "eV": {"r²SCAN": 2.96, "HSE06": 3.08, "PBEsol": 2.76}, "initial-state_part_in_r²SCAN_eV": 2.13, "final-state_part_in_r²SCAN_eV": 0.83}, {"from": "free Ru(dmbd)(CO)3's O bonded to C", "eV": {"r²SCAN": -1.0, "HSE06": -0.96, "PBEsol": -1.07}, "initial-state_part_in_r²SCAN_eV": -0.1, "final-state_part_in_r²SCAN_eV": -0.9}], "in_r²SCAN": {"bader_charge_without_and_with_the_hole_e": [-1.16, -0.69], "species'_gain_of_bader_electrons_with_the_hole": 0.13, "correction_for_the_hole's_images_already_included_eV": 2.97}}, {"line": "C 1s", "atom": "C5", "which_is": "C in C8H10O2Ru, bonded to 2 H, C and Ru", "atoms_like_it_with_itself": 2, "bond_lengths_ang": {"H": [1.09, 1.09], "C": [1.44], "Ru": [2.22]}, "height_over_the_clean_face's_outermost_heavy_atom_ang": 1.5, "binding_energy_eV": {"r²SCAN": 288.62, "HSE06": 288.63, "PBEsol": 288.72}, "shifts": [{"from": "free Ru(dmbd)(CO)3's C bonded to 2 H, C and Ru", "eV": {"r²SCAN": -1.2, "HSE06": -1.19, "PBEsol": -1.24}, "initial-state_part_in_r²SCAN_eV": -0.16, "final-state_part_in_r²SCAN_eV": -1.04}], "in_r²SCAN": {"bader_charge_without_and_with_the_hole_e": [-0.22, -1.21], "species'_gain_of_bader_electrons_with_the_hole": 0.11, "range_of_the_like_atoms'_initial-state_shifts_from_this_one_eV": [0.0, 0.22], "correction_for_the_hole's_images_already_included_eV": 2.88}}, {"line": "C 1s", "atom": "C6", "which_is": "C in C8H10O2Ru, bonded to 3 C and Ru", "atoms_like_it_with_itself": 2, "bond_lengths_ang": {"C": [1.41, 1.45, 1.5], "Ru": [2.23]}, "height_over_the_clean_face's_outermost_heavy_atom_ang": 3.6, "binding_energy_eV": {"r²SCAN": 289.92, "HSE06": 289.99, "PBEsol": 290.02}, "shifts": [{"from": "free Ru(dmbd)(CO)3's C bonded to 3 C and Ru", "eV": {"r²SCAN": -1.1, "HSE06": -1.08, "PBEsol": -1.13}, "initial-state_part_in_r²SCAN_eV": -0.15, "final-state_part_in_r²SCAN_eV": -0.95}], "in_r²SCAN": {"bader_charge_without_and_with_the_hole_e": [-0.1, -1.19], "species'_gain_of_bader_electrons_with_the_hole": 0.12, "correction_for_the_hole's_images_already_included_eV": 3.0}}, {"line": "C 1s", "atom": "C7", "which_is": "C in C8H10O2Ru, bonded to 3 H and C", "atoms_like_it_with_itself": 2, "bond_lengths_ang": {"H": [1.09, 1.09, 1.09], "C": [1.5]}, "height_over_the_clean_face's_outermost_heavy_atom_ang": 1.9, "binding_energy_eV": {"r²SCAN": 289.77, "HSE06": 289.78, "PBEsol": 289.72}, "shifts": [{"from": "free Ru(dmbd)(CO)3's C bonded to 3 H and C", "eV": {"r²SCAN": -1.15, "HSE06": -1.13, "PBEsol": -1.2}, "initial-state_part_in_r²SCAN_eV": -0.13, "final-state_part_in_r²SCAN_eV": -1.02}], "in_r²SCAN": {"bader_charge_without_and_with_the_hole_e": [0.0, -1.13], "species'_gain_of_bader_electrons_with_the_hole": 0.08, "range_of_the_like_atoms'_initial-state_shifts_from_this_one_eV": [0.0, 0.13], "correction_for_the_hole's_images_already_included_eV": 2.9}}, {"line": "O 1s", "atom": "O8", "which_is": "surface O bonded to H and Hf, and to Ru of the species", "atoms_like_it_with_itself": 1, "bond_lengths_ang": {"H": [0.96], "Hf": [2.1], "species Ru": [2.23]}, "height_over_the_clean_face's_outermost_heavy_atom_ang": 0.1, "binding_energy_eV": {"r²SCAN": 536.33, "HSE06": 536.29, "PBEsol": 536.39}, "shifts": [{"from": "the substrate's own line", "eV": {"r²SCAN": 1.13, "HSE06": 1.1, "PBEsol": 1.04}, "initial-state_part_in_r²SCAN_eV": 0.46, "final-state_part_in_r²SCAN_eV": 0.67}], "in_r²SCAN": {"bader_charge_without_and_with_the_hole_e": [-1.29, -0.85], "correction_for_the_hole's_images_already_included_eV": 2.68}}, {"line": "Hf 4f7/2", "atom": "Hf9", "which_is": "surface Hf bonded to 6 O, and to O of the species", "atoms_like_it_with_itself": 1, "bond_lengths_ang": {"O": [2.04, 2.08, 2.13, 2.16, 2.18, 2.23], "species O": [2.4]}, "height_over_the_clean_face's_outermost_heavy_atom_ang": -1.6, "binding_energy_eV": {"r²SCAN": 21.63, "HSE06": 21.66, "PBEsol": 21.24}, "shifts": [{"from": "the substrate's own line", "eV": {"r²SCAN": 0.3, "HSE06": 0.35, "PBEsol": 0.27}, "initial-state_part_in_r²SCAN_eV": 0.26, "final-state_part_in_r²SCAN_eV": 0.04}], "in_r²SCAN": {"bader_charge_without_and_with_the_hole_e": [2.68, 2.81], "correction_for_the_hole's_images_already_included_eV": 2.5}}], "agreement_of_the_functionals": {"shifts_whose_sign_they_agree_on": 11, "shifts_whose_sign_they_disagree_on": 0, "their_mean_span": "0.11 eV, or 8% of the shifts' mean size"}, "clean_face's_top_atoms'_binding_energies_in_r²SCAN_eV": ["O bonded to H and Hf, 0.0 Å deep: 535.96", "Hf bonded to 7 O, 1.9 Å deep: 21.28", "Hf bonded to 7 O, 2.2 Å deep: 21.59", "O bonded to H and 2 Hf, 0.6 Å deep: 536.22", "O bonded to 3 Hf, 1.3 Å deep: 534.75", "O bonded to 3 Hf, 1.2 Å deep: 535.15", "Hf bonded to 6 O, 1.9 Å deep: 21.52", "O bonded to 4 Hf, 2.8 Å deep: 535.51", "O bonded to 3 Hf, 2.0 Å deep: 534.75", "O bonded to 3 Hf, 1.7 Å deep: 535.11", "O bonded to 3 Hf, 3.2 Å deep: 535.19"], "structure": {"about": "In Å, with z along the outward normal. The atoms with lines are numbered, and the rest of the species and the slab's nearest atoms follow.", "cell_ang": [[11.87, 0.0, 0.0], [-4.945, 11.033, 0.0], [0.0, 0.0, 27.0]], "atoms": ["Ru1 0.00 0.00 0.00", "O2 -2.23 -1.69 -1.11", "C3 0.86 -1.47 0.80", "O4 1.36 -2.36 1.34", "C5 -0.65 2.09 -0.39", "C6 0.41 1.38 1.70", "C7 1.74 2.84 0.07", "O8 1.41 0.08 -1.72", "Hf9 -1.72 -1.81 -3.46", "C -0.82 0.62 1.86", "C 1.50 1.32 2.71", "C 0.49 2.14 0.50", "H -0.83 -0.08 2.69", "H -1.77 1.12 1.72", "H 1.47 0.37 3.25", "H 2.50 1.44 2.29", "H 1.37 2.11 3.46", "H 2.64 2.35 0.43", "H 1.73 3.87 0.46", "H 1.78 2.92 -1.01", "H -0.50 2.61 -1.33", "H -1.65 2.19 0.03", "C -1.37 -0.99 -0.70", "H 2.31 -0.05 -1.40", "O -0.71 -2.71 -4.98", "O -0.42 -0.21 -3.71", "Hf 1.55 0.34 -3.80", "O -3.49 -1.76 -4.65", "O -2.64 -3.75 -3.22", "O 0.04 -2.66 -2.51", "O -2.80 0.10 -3.08", "H 0.51 -2.06 -1.92", "O 0.47 2.18 -3.64", "O -1.98 3.65 -3.19", "H -3.54 3.37 -1.32", "O 3.61 -0.04 -3.16", "O 0.65 4.78 -2.50", "O 3.48 3.73 -3.02", "Hf -1.55 1.62 -3.76", "H 1.16 5.53 -2.09", "H -4.21 -3.93 -1.30", "Hf 1.70 3.76 -4.10", "O 1.99 -1.61 -4.49", "Hf 1.04 -3.61 -4.10", "Hf -4.71 -3.36 -3.79", "Hf -4.58 0.08 -4.09", "O -4.33 3.41 -1.86"]}, "run_times": ["the ground state of a slab in VASP, in PBEsol and then r²SCAN and then HSE06, with its answer to a field (147 atoms): 3,919 s on 16 vCPUs (AMD EPYC).", "a core hole of a slab in VASP, in PBEsol and then r²SCAN and then HSE06, 9 runs (147 atoms): 2,600 to 4,200 s each on 16 vCPUs (AMD EPYC)."]}